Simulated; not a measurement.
{"formula": "NaYO2", "space_group": "C2/c", "property": "Seebeck coefficient against doping and temperature", "of": {"carriers": "holes"}, "method": {"name": "Boltzmann equation at a constant relaxation time, on r²SCAN's bands with spin–orbit coupling", "program": "The DFT code and BoltzTraP2 26.3.1", "known_error": "In our only tests with gaps over 1 eV in r²SCAN, on three oxides and TiCoSb, whose gaps reach 2.2 eV, it fell short of all 14 measured coefficients, typically by a third."}, "notes": ["BoltzTraP2 interpolated the bands from 287 k-points that symmetry leaves distinct, and misses further points near the edges by about 2 meV.", "Each mass is that of one parabolic band with as many holes and the same conductivity or Seebeck coefficient.", "The values without an axis are for grains of all orientations side by side. In so low a symmetry the axes are the conductivity's principal ones, which are found anew at each doping and temperature.", "While one sign of carrier conducts, the coefficient depends on how the relaxation time changes with energy, and not on its length. The second set of values has scattering in proportion to the density of states, which in doped crystals missed measurements by more, nearly always falling short, and sometimes had the wrong sign.", "Doping only moves the Fermi level in the static crystal's bands, which is crude at 10²¹ per cm³. Phonon drag and polarons are left out, and whether the crystal can be so doped or so heated isn't calculated.", "The remaining notes are on the crystal's structure and ground state.", "The gap in r²SCAN is typically 20 to 30% too narrow, by our tests."], "caution": "Some of these results are doubtful; see the notes after them.", "values": {"net_doping_per_cm3": [1e+18, 1e+19, 1e+20, 1e+21], "seebeck_coefficient_microvolt_per_K": {"300 K": [734, 536, 343, 173], "600 K": [831, 633, 435, 241], "900 K": [877, 679, 480, 284]}, "seebeck_coefficient_with_scattering_by_density_of_states_microvolt_per_K": {"300 K": [604, 407, 219, 81], "600 K": [744, 546, 349, 166], "900 K": [814, 615, 418, 226]}, "seebeck_coefficient_by_axis_microvolt_per_K": {"best conducting": {"300 K": [719, 521, 328, 156], "600 K": [851, 653, 455, 260], "900 K": [889, 691, 492, 295]}, "second": {"300 K": [752, 554, 362, 196], "600 K": [814, 615, 417, 224], "900 K": [863, 665, 467, 271]}, "third": {"300 K": [736, 538, 343, 167], "600 K": [826, 628, 430, 236], "900 K": [874, 676, 478, 282]}}, "conductivity_over_relaxation_time_1e18_per_ohm_m_s": {"300 K": [0.006, 0.06, 0.59, 5.2], "600 K": [0.0039, 0.039, 0.39, 3.7], "900 K": [0.0029, 0.029, 0.29, 2.7]}, "conductivity_over_relaxation_time_by_axis_1e18_per_ohm_m_s": {"best conducting": {"300 K": [0.0078, 0.078, 0.75, 6.3], "600 K": [0.0047, 0.047, 0.47, 4.5], "900 K": [0.0037, 0.037, 0.37, 3.6]}, "second": {"300 K": [0.006, 0.06, 0.59, 5.6], "600 K": [0.0044, 0.044, 0.44, 4.0], "900 K": [0.003, 0.03, 0.3, 2.8]}, "third": {"300 K": [0.0043, 0.043, 0.42, 3.7], "600 K": [0.0027, 0.027, 0.27, 2.5], "900 K": [0.0019, 0.019, 0.19, 1.8]}}, "fermi_level_below_the_valence_band_top_eV": {"300 K": [-0.14, -0.08, -0.02, 0.05], "600 K": [-0.37, -0.25, -0.13, -0.01], "900 K": [-0.62, -0.44, -0.27, -0.08]}, "conductivity_mass_in_electron_masses": {"300 K": [4.7, 4.7, 4.8, 5.4], "600 K": [7.2, 7.2, 7.2, 7.7], "900 K": [9.8, 9.8, 9.9, 10]}, "seebeck_mass_in_electron_masses": {"300 K": [6.4, 6.5, 6.7, 7.6], "600 K": [6.8, 6.9, 6.9, 6.8], "900 K": [6.5, 6.5, 6.5, 6.4]}, "highest_power_factor_over_relaxation_time_1e10_W_per_m_K2_s": {"300 K": 16, "600 K": 21, "900 K": 22}, "doping_at_that_power_factor_per_cm3": {"300 K": 1e+21, "600 K": 1e+21, "900 K": 1e+21}, "seebeck_coefficient_at_that_power_factor_microvolt_per_K": {"300 K": 173, "600 K": 241, "900 K": 284}, "gap_of_these_bands_eV": 5.06}, "structure": {"cell": {"a": 6.62, "b": 13.194, "c": 5.931, "beta": 122.95}, "sites": [["Na", "4e", 0, 0.0557, 0.25], ["Na", "4e", 0, 0.8196, 0.25], ["Y", "4e", 0, 0.3068, 0.25], ["Y", "4e", 0, 0.5673, 0.25], ["O", "8f", 0.2072, 0.4366, 0.2082], ["O", "8f", 0.2294, 0.3119, 0.7096]], "relaxed_in": "r²SCAN", "starting_structure": "a measured one from the Crystallography Open Database"}, "ground_state": {"method": "r²SCAN", "program": "dft", "energy_above_hull_meV_per_atom": 0, "magnetic_order": "none"}, "notes_on_the_results": {"notes": ["The bands have a gap of 5.06 eV, against a gap of 5.07 eV without spin–orbit coupling.", "Within 0.3 eV of their top, the valence bands have maxima at Γ (one valley), at Γ (one valley, 0.02 eV lower), at Γ (one valley, 0.07 eV lower), at the zone-boundary point k = (0, 1, 0.5) (one valley, 0.16 eV lower) and further off at other points. Here k is in the reciprocal axes of the conventional cell. Valleys with a barrier of under 15 meV between them count as one.", "The highest power factor is sought among the dopings of 10¹⁷ to 10²¹ per cm³ that give the coefficient the carriers' own sign, and leave the Fermi level within 0.5 eV of the gap. At 300, 600 and 900 K it is still rising at one of those limits."]}, "run_times": {"this_property": ["r²SCAN+SOC single point with band energies, 3 runs (16 atoms, 45 k-points): from 14 s (bands at 62 k-points) to 34 s (bands at 165 k-points) on 16 vCPUs (AMD EPYC), summing to 67 s.", "BoltzTraP2, band interpolation and Boltzmann transport (16 atoms, 20 bands, 287 irreducible k-points): 7 s on 4 vCPUs (AMD EPYC).", "BoltzTraP2, band interpolation and search for valleys (16 atoms, 20 bands, 287 irreducible k-points): 3 s on 4 vCPUs (AMD EPYC).", "Together these used 19 vCPU-minutes."]}}